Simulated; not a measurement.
{"formula": "Ni3Zn7", "space_group": "C2/m", "property": "electric field gradients and quadrupole couplings", "method": {"name": "r²SCAN", "program": "our DFT code", "known_error": "In our tests on 74 crystals, 83 quadrupole couplings of various elements lay typically 10% from the measured ones, and within 25% four times in five, though small ones can be far off."}, "notes": ["The gradients are for atoms at rest. Vzz is the tensor's principal value of largest size. A coupling is the size of eQVzz/h, for the isotope's tabulated quadrupole moment Q (Stone, IAEA, INDC(NDS)-0833, 2021). A site's number counts its element's sites in the structure's order."], "caution": "Some of these results are doubtful; see the notes after them.", "structure": {"cell": {"a": 13.255, "b": 3.74, "c": 5.14, "beta": 103.44}, "sites": [["Ni", "2a", 0, 0, 0], ["Ni", "4i", 0.1945, 0, 0.6095], ["Zn", "2c", 0, 0, 0.5], ["Zn", "4i", 0.2023, 0, 0.1213], ["Zn", "4i", 0.3924, 0, 0.6856], ["Zn", "4i", 0.4013, 0, 0.1891]], "relaxed_in": "r²SCAN", "starting_structure": "a calculated one from the Alexandria database"}, "values": {"sites": {"Ni1": {"Vzz_1e21_V_per_m2": -0.27, "asymmetry": 0.87, "isotope": "61Ni", "quadrupole_coupling_size_MHz": 1.04, "highest_NQR_line_MHz": 0.585}, "Ni2": {"Vzz_1e21_V_per_m2": 0.91, "asymmetry": 0.55, "isotope": "61Ni", "quadrupole_coupling_size_MHz": 3.57, "highest_NQR_line_MHz": 1.87}, "Zn1": {"Vzz_1e21_V_per_m2": 3.45, "asymmetry": 0.75, "Vzz_axis": "along b", "isotope": "67Zn", "quadrupole_coupling_size_MHz": 10.2, "highest_NQR_line_MHz": 2.81}, "Zn2": {"Vzz_1e21_V_per_m2": -1.67, "asymmetry": 0.15, "Vzz_axis": "at 23° to its shortest bond (to Ni)", "isotope": "67Zn", "quadrupole_coupling_size_MHz": 4.94, "highest_NQR_line_MHz": 1.47}, "Zn3": {"Vzz_1e21_V_per_m2": 2.13, "asymmetry": 0.21, "Vzz_axis": "at 78° to its shortest bond (to Ni)", "isotope": "67Zn", "quadrupole_coupling_size_MHz": 6.28, "highest_NQR_line_MHz": 1.87}, "Zn4": {"Vzz_1e21_V_per_m2": 3.92, "asymmetry": 0.12, "Vzz_axis": "at 50° to its shortest bond (to Zn)", "isotope": "67Zn", "quadrupole_coupling_size_MHz": 11.6, "highest_NQR_line_MHz": 3.46}}}, "ground_state": {"method": "r²SCAN", "program": "our DFT code", "energy_above_hull_meV_per_atom": 38, "magnetic_order": "none"}, "notes_on_the_results": {"notes": ["The gradient at Ni1 and Ni2 is less sure than the known error says. In our repeats of gradients over 0.3 × 10²¹ V/m² that passed our other checks, our DFT code's and VASP's sizes differed by over a quarter at 17 of 48 sites of Ni and 12 of 44 of Ir, against 4% of all others.", "At Ni1 and Ni2, a coarser mesh of k-points may change the gradient by up to a quarter, or by 0.04 × 10²¹ V/m² where it is small.", "Where the asymmetry is near 1, Vzz's sign and axis say little."]}, "run_times": {"this_property": ["Our DFT code, r²SCAN single point with electric field gradients, 2 runs (10 atoms): 30 s (1,600 k-points) and 61 s (3,600 k-points) on 16 vCPUs (AMD EPYC)."]}}